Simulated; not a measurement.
{"formula": "YCu2Zn2", "space_group": "I4/mmm", "property": "relaxed structure and formation energy", "method": {"name": "r²SCAN", "program": "dft", "known_error": "On alloys and other crystals with few anions or none in our tests, it missed measured formation enthalpies by 0.05 eV per atom and volumes by 1.5% on average. Its competing phases and elements may have used any of our builds. Put on one zero, their energies agreed within 0.13 meV per atom in nine of ten, but about one magnetic run in fifty ended in another state."}, "notes": ["The hull is built from a list of measured and predicted phases of these elements, in the same method. Most of those were relaxed by a learned potential and then loosely by DFT, which in a few left the potential's cell as it was.", "In our tests the cohesive energies of 22 transition metals missed by 0.4 eV per atom on average, and a compound carries its elements' errors in proportion.", "The states at the Fermi level are averaged over about 0.1 eV.", "The formation energy is relative to hcp Y (ferromagnetic in r²SCAN, unlike the real metal; the moments lower that metal by about 40 meV per Y atom), fcc Cu and hcp Zn.", "Our list of phases has no other structure of this formula, so none was compared."], "structure": {"cell": {"a": 3.902, "c": 10.905}, "sites": [["Y", "2a", 0, 0, 0], ["Cu", "4e", 0, 0, 0.3906], ["Zn", "4d", 0, 0.5, 0.25]], "relaxed_in": "r²SCAN", "before_relaxation": {"source": "a calculated one from the Alexandria database", "space_group": "I4/mmm", "cell": {"a": 3.942, "c": 11.058}, "sites": [["Y", "2a", 0, 0, 0], ["Cu", "4e", 0, 0, 0.3915], ["Zn", "4d", 0, 0.5, 0.25]]}}, "values": {"formation_energy_eV_per_atom": -0.272, "energy_above_hull_meV_per_atom": 55, "cohesive_energy_eV_per_atom": 3.24, "band_gap_eV": 0.0, "states_at_fermi_level_per_eV_per_atom": 0.47, "unenhanced_sommerfeld_coefficient_mJ_per_K2_per_mol_of_atoms": 1.11, "density_g_per_cm3": 6.94, "volume_Å3_per_atom": 16.61, "magnetic_order": "none", "dimensions_of_bonding": 3, "is_polar": false, "nearest_neighbours_Å": {"Cu–Cu": 2.39, "Cu–Zn": 2.48, "Y–Cu": 3.01}, "neighbours": {"Y": "8 Cu at 3.01 Å and 8 Zn at 3.35 Å", "Cu": "1 Cu at 2.39 Å, 4 Zn at 2.48 Å and 4 Y at 3.01 Å", "Zn": "4 Cu at 2.48 Å, 4 Zn at 2.76 Å and 4 Y at 3.35 Å [distorted cuboctahedron]"}, "shortest_distances_of_other_pairs_Å": {"Y–Y": 3.9}, "lowest_mixture_of_other_formulas": [{"formula": "YCu3Zn2", "space_group": "Cmmm", "share_of_atoms": 0.8, "formation_energy_eV_per_atom": -0.295, "structure_is_by_analogy": true}, {"formula": "YZn2", "space_group": "Imma", "share_of_atoms": 0.2, "formation_energy_eV_per_atom": -0.453, "structure_is_by_analogy": true}], "energy_above_that_mixture_meV_per_atom": 55}, "notes_on_the_results": {"notes": ["DFT reaches this structure both by itself and after a learned potential has taken the relaxation's first steps. No distortion of lower symmetry was looked for, except any that an order of spins or orbitals brings, so the crystal may be unstable against one.", "No lower state came from starting with parallel or opposed spins."]}, "run_times": {"relaxation_and_ground_state": ["The learned potential PET-MAD, first guess at the structure, which DFT may not use (5 atoms): 14 s on 4 vCPUs (AMD EPYC).", "r²SCAN single point, 11 runs: from 7 s (5 atoms, 100 k-points, spin-polarised) to 21 s (10 atoms, 200 k-points, spin-polarised, light settings) on 4 vCPUs (AMD EPYC), summing to 2.0 min.", "r²SCAN single point (10 atoms, 288 k-points, spin-polarised, light settings): 13 s on 16 vCPUs (AMD EPYC).", "r²SCAN relaxation, 4 runs (5 atoms): from 12 s (512 k-points, 2 steps) to 28 s (512 k-points, 11 steps) on 4 vCPUs (AMD EPYC), summing to 73 s.", "r²SCAN single point with band energies (5 atoms, 512 k-points, bands at 256 k-points): 19 s on 4 vCPUs (AMD EPYC).", "Together these used 19 vCPU-minutes."]}}